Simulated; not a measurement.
{"formula": "AgMgInF6", "space_group": "P4_2nm", "property": "Bader charges", "method": {"name": "r²SCAN, with Bader's analysis of the density", "program": "our DFT code", "known_error": "In our tests on over 100 crystals, our DFT code's and VASP's mean charges of an element differed by 0.01 e in the median, and by about 0.3 e at most, in perchlorates, where our DFT code's match a calculation with all the electrons."}, "notes": ["A Bader charge is not an oxidation state: in a salt it's usually smaller, and in an alloy it also counts how the atoms share the space.", "Our own script averages the atoms' charges, and gives any maximum of the density on a bond between two like atoms of a non-metal or metalloid to those atoms.", "The remaining notes are on the crystal's structure and ground state.", "r²SCAN puts Cu's and Ag's filled d levels too high, so such a compound's gap is typically 1 to 2 eV too narrow, and can close."], "values": {"mean_charges_e": {"Ag": 0.8, "Mg": 1.8, "In": 2.21, "F": -0.8}, "mean_basin_volumes_Å3": {"Ag": 19.1, "Mg": 4.6, "In": 11.4, "F": 14.9}}, "structure": {"cell": {"a": 5.036, "c": 9.84}, "sites": [["Ag", "2a", 0, 0, 0], ["Mg", "2a", 0, 0, 0.3309], ["In", "2a", 0, 0, 0.6697], ["F", "4c", 0.1721, 0.1721, 0.4954], ["F", "4c", 0.2102, 0.2102, 0.1954], ["F", "4c", 0.2222, 0.2222, 0.8083]], "relaxed_in": "r²SCAN", "starting_structure": "a calculated one from the Alexandria database"}, "ground_state": {"method": "r²SCAN", "program": "our DFT code", "energy_above_hull_meV_per_atom": 39, "magnetic_order": "none"}, "run_times": {"this_property": ["Our DFT code, r²SCAN single point with Bader charges (18 atoms, 144 k-points): 25 s on 4 vCPUs (AMD EPYC)."]}}